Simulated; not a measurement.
{"formula": "FePd3", "space_group": "Pm-3m", "property": "relaxed structure and ground state", "method": {"name": "r²SCAN+D4", "program": "dft", "in_general": "The crystal is relaxed with density functional theory in a plane-wave PAW code, using r²SCAN+D4, with spin. That is r²SCAN, a meta-GGA functional, with the D4 correction for dispersion forces. DFT starts from a learned potential's guess (PET-MAD or PET-OMat) where that lies near the starting structure, and from the starting structure too where the guess goes far. A few collinear magnetic orders are tried wherever a moment survives, and the relaxation keeps the starting symmetry unless such an order lowers it. All this is at 0 K, for perfectly ordered crystals, without zero-point energy, spin–orbit coupling or a Hubbard U. D4 adds an attraction between pairs of atoms, whose strength goes by their elements, their numbers of neighbours and their estimated charges, and a term for triples. For many elements the pairs' strength can change abruptly with the number of neighbours, which put steps of up to 40 meV per atom in the energies of their measured crystals as we scaled the cells. Such steps turned up with Be, Na, Mg, K, Ca, Cr, Mn, Fe, Co, Ni, Rb, Sr, Tc, Ru, Pd, In, Sn, Cs, Ba, Eu, Re, Os, Tl and Pb, though seldom with some of them. Smaller ones, of up to about 7 meV per atom, also turned up with some of the other elements, most often Mo and W.", "caveats": ["In our tests, without D4, r²SCAN made most magnetic metals' net moments too large, a few by over half. A weak moment can be several times too large, and even a large one may not be real.", "r²SCAN puts the magnetic metals Cr, Fe and Co too low in energy beside many of their compounds, so one that has been made can seem unstable, most of all where that element is among its competing phases. In our tests, the formation energies of CoSb, Co₂P, Zr₂Co, HfCo₂, FeGe, FeSi and Cr₃Si lay about 0.1 to 0.2 eV per atom above measured ones, but those of Pt's alloys with Cr or Fe (CrPt₃, FePt, FePt₃ and Fe₃Pt) lay about as far below."]}, "notes": ["r²SCAN puts the magnetic metals Cr, Fe and Co too low in energy beside many of their compounds, so one that has been made can seem unstable, most of all where that element is among its competing phases. In our tests, the formation energies of CoSb, Co₂P, Zr₂Co, HfCo₂, FeGe, FeSi and Cr₃Si lay about 0.1 to 0.2 eV per atom above measured ones, but those of Pt's alloys with Cr or Fe (CrPt₃, FePt, FePt₃ and Fe₃Pt) lay about as far below.", "In our tests, without D4, r²SCAN made most magnetic metals' net moments too large, a few by over half. A weak moment can be several times too large, and even a large one may not be real.", "The dispersion term of r²SCAN+D4 can change abruptly with an atom's number of neighbours. As we scaled measured crystals' cells, this put steps of up to 39 meV per atom in the energies of some with Fe, and of up to 23 meV per atom in the energies of some with Pd. We didn't check this crystal or its elements' references for such a step. One could make its cell and energy wrong."], "structure": {"cell": {"a": 3.851}, "sites": [["Fe", "1a", 0, 0, 0], ["Pd", "3c", 0, 0.5, 0.5]], "relaxed_in": "r²SCAN+D4", "starting_structure": "a calculated one from the Materials Project", "before_relaxation": {"space_group": "Pm-3m", "cell": {"a": 3.865}, "sites": [["Fe", "1a", 0, 0, 0], ["Pd", "3c", 0, 0.5, 0.5]]}}, "values": {"volume_Å3_per_atom": 14.27, "density_g_per_cm3": 10.91, "formation_energy_eV_per_atom": -0.153, "band_gap_eV": 0.0, "magnetic_order": "ferromagnetic", "net_spin_moment_μB_per_formula_unit": 4.45, "largest_atomic_spin_moment_μB": 3.56}, "notes_on_the_results": {"notes": ["Relaxed FePd₃: space group Pm-3m, 4 atoms in the primitive cell, 14.27 Å³ per atom, 10.91 g/cm³", "Neighbours: Fe has 12 Pd at 2.72 Å [cuboctahedron]. Pd has 4 Fe at 2.72 Å and 8 Pd at 2.72 Å [cuboctahedron]. The shortest Fe–Fe distance is 3.85 Å.", "Formation energy: −0.153 eV per atom, from ferromagnetic bcc Fe (space group Im-3m) and fcc Pd (space group Fm-3m, ferromagnetic in r²SCAN+D4, unlike the real metal; the moments lower it by about 10 meV per atom).", "Magnetism: ferromagnetic, with a net moment of 4.45 μB per formula unit (μ₀M = 0.909 T). The moments within atomic spheres, whose radii are about 0.4 of each atom's shortest bond and so grow with it, are Fe 3.56, Pd 0.36 μB.", "This is the lowest state found from seven collinear starts. On the structure relaxed from parallel spins, rougher runs with fewer k-points give the states these energies in meV per Fe, by the share of Fe–Fe pairs that are opposed: parallel, 0; 1/6 at 3.85 Å, +82; 1/3 at 3.85 Å, +83; 2/3 at 3.85 Å, +102; all at 3.85 Å, +176. With each relaxed and with the full k-points, the best other state of short period lies 88 meV per Fe higher. An order that turns over less often, as with two layers up and two down, or unevenly, as with one spin in four, lies closer to parallel spins, at +82 meV per Fe in the rougher runs, but isn't counted as the best other state. The list leaves out the state without moments, which lies at +2420.", "Band gap (r²SCAN+D4): none, so it is a metal. The density of states at the Fermi level, averaged over about 0.1 eV, is 0.45 per eV per atom. Its spin polarisation is 48%, in favour of the minority spin."]}, "run_times": {"this_calculation": ["r²SCAN+D4 single point, 10 runs: from 4 s (4 atoms, 256 k-points, spin-polarised) to 17 s (8 atoms, 810 k-points, spin-polarised) on 4 vCPUs (AMD EPYC), summing to 67 s.", "r²SCAN+D4 single point (16 atoms, 256 k-points, spin-polarised, light settings): 45 s on 16 vCPUs (Intel Xeon).", "r²SCAN+D4 relaxation (4 atoms, 686 k-points, spin-polarised, 5 steps): 6 s on 4 vCPUs (AMD EPYC).", "r²SCAN+D4 relaxation, 2 runs (spin-polarised, 5 steps): 10 s (8 atoms, 384 k-points) and 11 s (4 atoms, 3,456 k-points) on 16 vCPUs.", "r²SCAN+D4 single point (4 atoms, 9×9×9 k-mesh, spin-polarised, light settings): 5 s on 4 vCPUs (AMD EPYC).", "r²SCAN+D4 single point with band energies (4 atoms, 3,456 k-points, bands at 140 k-points, spin-polarised): 11 s on 4 vCPUs (AMD EPYC).", "Together these used 24 vCPU-minutes."]}}